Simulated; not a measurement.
{"formula": "Ag2MnSnTe4", "space_group": "I-42m", "property": "magnetocrystalline anisotropy and orbital moments", "method": {"name": "r²SCAN with spin–orbit coupling, in the projected form, by second variation", "program": "dft", "known_error": "On insulators with first-row d³ or high-spin d⁵ ions in our tests, it missed the measured anisotropy by up to 0.35 meV per magnetic atom. On eight of those in the DFT code, second variation missed by up to 0.13 meV, which was half of that crystal's measured value, and gave the wrong sign for one with a tiny anisotropy. r²SCAN has no unique form for spins that can tilt. On 60 random magnets with small cells, in the DFT code but with older PAW data and coarser k-meshes, the spin–orbit part in its multicollinear form, which we trust less, differed from the projected form's by a median of 21%, and had the other sign for 6. In the projected form, second variation came within 10% of self-consistent runs for 56 of the 58 of those that had both."}, "notes": ["These values belong to the calculated collinear order, which may well not be the real one, and another order would have others.", "In the calculated order, spins are opposed in half of the Mn–Mn pairs at 6.33 Å and in half at 7.86 Å. The real crystal's pattern can be another.", "The anisotropy is for 0 K, and includes the dipolar energy. We haven't tested the orbital moments against measurements.", "The remaining notes are on the crystal's structure and ground state.", "The ground state's band edges weren't searched for again with spin–orbit coupling, so its gap with that may be too wide. The ground state's two gaps alone don't show whether spin–orbit coupling has inverted the bands.", "Without a U, the gap in r²SCAN+rVV10 of a compound with moments on an open d shell can be several times too narrow.", "With spin–orbit coupling a gap in r²SCAN+rVV10 is usually too narrow, unless the bands are inverted, so it needn't be nearer the real one than the gap without.", "r²SCAN+rVV10 can choose the wrong magnetic order, or give one to a crystal that really has none."], "structure": {"cell": {"a": 6.328, "c": 12.926}, "sites": [["Ag", "4d", 0, 0.5, 0.25], ["Mn", "2a", 0, 0, 0], ["Sn", "2b", 0, 0, 0.5], ["Te", "8i", 0.2464, 0.2464, 0.1252]], "relaxed_in": "r²SCAN+rVV10", "starting_structure": "a calculated one from the Materials Project"}, "values": {"anisotropy_constant_MJ_per_m3": 0.053, "anisotropy_energy_meV_per_magnetic_atom": 0.086, "easy_axis": "[0 −0.19 1]", "hard_axis": "[0 1 0.05]", "direction_is_clear_of_the_known_error": false, "orbital_moments_μB": {"spins along [0 −0.19 1]": {"Mn": 0.03}, "spins along a": {"Mn": 0.023}}}, "ground_state": {"method": "r²SCAN+rVV10", "program": "dft", "energy_above_hull_meV_per_atom": 44, "magnetic_order": "antiferromagnetic"}, "notes_on_the_results": {"notes": ["Spin–orbit coupling is added to the collinear state by second variation. In r²SCAN the spin moments within atomic spheres are Mn ±4.35 μB. Without spin–orbit coupling, and on a rough k-mesh, the gap is about 0.3 eV.", "The easiest direction comes out as [0 −0.19 1]. Spins along a cost 0.086 meV per magnetic atom more, and along [0 1 0.05], the hardest, 0.387. The barrier between the first two is K = 0.053 MJ/m³. In our tests on insulators semilocal functionals have missed by as much as this K, so which direction is easiest is in some doubt. The order has less symmetry than the crystal, and this is for the domain whose spins are reversed by the shortest step along b and kept by that along a.", "In meV per magnetic atom, the energy along a less that along [0 −0.19 1] is made of +0.098 from spin–orbit coupling in second variation and −0.012 from the dipolar fields between the atoms (without a sample's shape). Half the change in each element's spin–orbit energy is Ag +0.012, Mn +0.234, Sn −0.006, Te −0.154. That splits what two elements cause together equally between them, and would add up to the first part if second order were exact.", "Orbital moments are means over a site's atoms, projected on orthogonalised (Löwdin) atomic orbitals, in second variation, and positive where parallel to the atom's spin.", "The dipolar part is summed over the spin density of the run without spin–orbit coupling. It leaves out each atom's field on itself, taking an atom to be all the points that lie nearest to it. With touching spheres as the atoms, it would be −0.011 meV per magnetic atom, in place of −0.012.", "In its projected form, r²SCAN sees the spin density only along the direction that is being tested, so a tilt of the spins away from that direction has no exchange field.", "The finest k-mesh has 240 points, with a smearing of 0.05 eV. The directions are compared by their free energies at that smearing. The PAW data and the cutoff, of 528 eV, are the defaults of the DFT code."]}, "run_times": {"this_property": ["r²SCAN single point (16 atoms, 30 k-points, spin-polarised): 29 s on 8 vCPUs (Intel Xeon).", "NumPy and SciPy, dipolar sum over the spin density: 8 s on 8 vCPUs (Intel Xeon).", "r²SCAN single point with force-theorem magnetic anisotropy, continued from the converged state, 2 runs (16 atoms, 30 k-points, spin-polarised): 85 s and 4.7 min (240-point k-mesh for the non-self-consistent bands) on 8 vCPUs (Intel Xeon).", "Together these used 54 vCPU-minutes."]}}